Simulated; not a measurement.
{"title": "Diffusion of Pd through MoP, by P vacancies", "series": ["Guests in MoP, on the P site", "Pd in conducting borides, oxides and phosphides, on a non-metal's site"], "method": "Plane-wave PAW DFT in our DFT code, in a neutral periodic cell of the ideal crystal, of fixed size, at 0 K, with no zero-point energy or spin–orbit coupling. The learned potential PET-OMat-S 1.0 proposed starting structures, and gives none of the values. r²SCAN relaxed them with quicker settings: a 2×2×2 k-mesh, a smearing of 0.2 eV, coarser grids, larger cores for a host's late metals, and plane waves that fade out around 390 eV. r²SCAN's energies are single points at those structures, on a 5×5×5 mesh (interpolated from a coarser one) with that cutoff at 450 eV and a search for lower electronic and magnetic states, and are extrapolated from a smearing of 0.1 eV to none. PBEsol, RPBE and optB86b-vdW gave single points on the coarse mesh, with spin only where r²SCAN has moments and with those structures stretched to each one's own lattice, and take r²SCAN's correction for the mesh.", "search": "The potential found 16 forms and tried 72 paths between them. r²SCAN then made 17 relaxations, screened the saddles that could matter by single points, and made 9 climbing-image elastic bands, from bent starts. No saddle's vibrations were calculated. The search allows one vacancy, within 5.8 Å of the guest, and at most one host atom on a wrong site, so it leaves out clusters of vacancies. This is diffusion through the perfect lattice, while in a real film grain boundaries are often much faster.", "definitions": "The migration barrier is the highest saddle of the lowest path found on which the guest can travel without end, over the defect's lowest form. The pair has to travel as a whole, so the vacancy must also get round the guest, or leave it and come back. A binding energy is positive where the two attract. The activation energies are the highest saddle over the lone guest on its site, with and without the cost of making the vacancy, and hold at low temperature while few guests are paired. But where a vacancy costs less than the binding energy, most guests on these sites are paired in equilibrium, so the one with equilibrium vacancies counts from the pair, and equals the migration barrier. Clusters aren't allowed for. A guest that prefers another sort of site has to pay that difference too. A removed host atom goes to a reservoir at either of two limits. Each is where the host meets that pure element (body-centred cubic Mo; black P) or, if that comes first, where the other element's vacancies cost nothing. Each method has its own limits, which are named as in r²SCAN. These are outer bounds, which ignore antisites, the host's other compounds and any that the guest would form. A relaxation volume is by how much the defect would swell the crystal at a fixed shape (which the bulk modulus also assumes), and directions are on the conventional cell's three axes.", "known_errors": "Against measurements, the main method's activation energies with equilibrium vacancies, taken at a pure element's chemical potential or midway between the two and not at these records' narrower limits, were 51% off on average (2.25 eV, and at worst 101% too high, for Mo in MoSi₂) for 10 cases in TiC, ZrC, NbC, NiAl, MoSi₂, TiSi₂, CoSi₂ and TiN, and 9 were too high. That misses our mark for the values. The other functionals erred alike. The cell's size and the search's limits explain a part. The rest, which wasn't tested, is probably that real samples are off stoichiometry, and diffuse by clusters of defects or along boundaries. So diffusion in a real film may be many decades faster. The barrier wasn't checked apart from the other terms. In tests, a final mesh 1.6 times as dense moved 9 barriers by 0.01 eV on average (0.4% of their size, and 0.03 eV at most), and 21 vacancies' formation energies by 0.03 eV on average (1.4% of their size, and 0.13 eV at most). Cells of twice the size moved 14 barriers by 0.09 eV on average (3.0% of their size, and 0.39 eV at most), and 12 vacancies' formation energies by 0.07 eV on average (2.3% of their size, and 0.29 eV at most). VASP in our DFT code's place moved 7 barriers by 0.01 eV on average (0.3% of their size, and 0.02 eV at most), and 4 vacancies' formation energies by 0.01 eV on average (0.3% of their size, and 0.02 eV at most). The search can miss a lower path or form. Of 53 routes that a test searched again, twice as hard and with other potentials, 4 ended with a saddle or a resting form over 0.1 eV lower, and 2 with one that much higher, by up to 23% of the barrier. Binding energies are less sure in proportion. The denser mesh moved 7 of them by 0.03 eV on average (9% of their size, and 0.06 eV at most), and the larger cells moved 10 by 0.04 eV (10%, and 0.14 eV at most).", "host": {"name": "MoP", "structure": "WC type", "space_group": "P-6m2 (187)", "r²SCAN lattice constants, Å": [3.236, 3.236, 3.181], "r²SCAN bulk modulus, GPa": 233, "supercell": "128 sites, at least 12.73 Å from their images", "formation energy, eV per atom": {"r²SCAN": -0.71, "PBEsol": -0.76, "RPBE": -0.63, "optB86b-vdW": -0.69}, "r²SCAN mean Bader charges, e": {"Mo": 0.81, "P": -0.81}, "r²SCAN chemical potentials, in eV from the pure elements'": {"Mo-rich": {"Mo": 0.0, "P": -1.41}, "P-rich": {"Mo": -1.41, "P": 0.0}}}, "values": {"migration barrier, eV": {"r²SCAN": 1.74, "PBEsol": 1.71, "RPBE": 1.61, "optB86b-vdW": 1.71}, "vacancy's formation energy, eV": {"against pure P": {"r²SCAN": 3.21, "PBEsol": 3.21, "RPBE": 2.8, "optB86b-vdW": 3.13}, "Mo-rich": {"r²SCAN": 1.79, "PBEsol": 1.69, "RPBE": 1.54, "optB86b-vdW": 1.76}, "P-rich": {"r²SCAN": 3.21, "PBEsol": 3.21, "RPBE": 2.8, "optB86b-vdW": 3.13}}, "activation energy with equilibrium vacancies, eV": {"Mo-rich": {"r²SCAN": 3.47, "PBEsol": 3.37, "RPBE": 3.1, "optB86b-vdW": 3.43}, "P-rich": {"r²SCAN": 4.89, "PBEsol": 4.9, "RPBE": 4.36, "optB86b-vdW": 4.8}}, "binding energy of the lowest pair, eV": {"r²SCAN": 0.06, "PBEsol": 0.03, "RPBE": 0.05, "optB86b-vdW": 0.03}, "activation energy at a fixed concentration of vacancies, eV": {"r²SCAN": 1.68, "PBEsol": 1.69, "RPBE": 1.56, "optB86b-vdW": 1.67}, "r²SCAN binding energy of a pair 5.6 Å apart, eV": 0.04, "the path's highest hop that moves the guest": {"in which": "the guest moves 2.98 Å", "its top over the lowest pair, eV": {"r²SCAN": 1.26, "PBEsol": 1.29, "RPBE": 1.18, "optB86b-vdW": 1.28}}, "directions": "That barrier is for travel within the (0 0 1) plane or any equivalent. A vacancy that goes further than 5.8 Å from the guest wasn't tried, and might open more directions at that barrier.", "migration barrier in all three dimensions (an upper bound), eV": {"r²SCAN": 3.77, "PBEsol": 4.09, "RPBE": 3.6, "optB86b-vdW": 3.9}, "agreement": "r²SCAN, PBEsol, RPBE and optB86b-vdW put the migration barrier from 1.61 to 1.74 eV, a spread of 7% of r²SCAN's value."}, "rates": {"about": "Each is log₁₀ of a rate in s⁻¹, as ν exp(−E/kT) with that functional's energy. ν is 9.8 THz, the frequency in a sine-shaped well of the limiting hop's r²SCAN height, length and mass. That leaves out the entropy and the number of equivalent hops, which can add two or more decades, and an error of 0.1 eV is 0.75 decades at 400 °C.", "one pair's passages over the highest saddle": {"100 °C": {"r²SCAN": -10.5, "PBEsol": -10.1, "RPBE": -8.8, "optB86b-vdW": -10.1}, "400 °C": {"r²SCAN": -0.1, "PBEsol": 0.2, "RPBE": 0.9, "optB86b-vdW": 0.2}, "800 °C": {"r²SCAN": 4.8, "PBEsol": 5.0, "RPBE": 5.4, "optB86b-vdW": 5.0}}}, "the lowest form, in r²SCAN": {"form": "The guest is on a site of P, 0.13 Å from its centre. Empty site: P (3.1 Å from the guest).", "guest's nearest atoms' distances, Å": {"Mo": [2.55, 2.55, 2.58, 2.58, 2.63, 2.63], "P": [3.07, 3.07, 3.11, 3.14, 3.28, 3.29]}, "guest's Bader charge, e": -0.65, "guest's Bader volume, Å³": 17.1, "guest's moment, μB": 0.0, "relaxation volume, Å³": 0.0, "atoms around the guest (x y z from it, Å)": "Mo 1.62 1.01 -1.69; Mo 1.62 1.01 1.69; Mo -0.11 -1.98 -1.65; Mo -0.11 -1.98 1.65; Mo -1.82 0.97 1.63; Mo -1.82 0.97 -1.63; P -0.10 0.00 3.07; P -0.10 0.00 -3.07; P 1.51 2.72 0.00; P 1.51 -2.76 0.00; P -1.74 2.78 0.00; P -1.73 -2.80 0.00; P -3.36 -0.01 0.00"}, "the highest saddle, in r²SCAN": {"on a hop in which": "an atom of P moves 1.68 Å", "that atom's nearest atoms' distances, Å": {"Mo": [2.27, 2.27, 2.38, 2.38], "P": [2.49]}, "guest's nearest atoms' distances, Å": {"Mo": [2.55, 2.55, 2.6, 2.6, 2.61, 2.61], "P": [3.13, 3.13, 3.19, 3.19, 3.22, 3.3]}, "guest's Bader charge, e": -0.66, "guest's Bader volume, Å³": 17.2, "guest's moment, μB": 0.0, "relaxation volume, Å³": 2.7, "atoms around the guest (x y z from it, Å)": "Mo 1.62 0.89 1.75; Mo 1.62 0.89 -1.75; Mo -0.06 -2.00 -1.65; Mo -0.06 -2.00 1.65; Mo -1.79 0.94 1.64; Mo -1.79 0.94 -1.64; P -0.12 -0.06 3.12; P -0.12 -0.06 -3.12; P 1.57 -2.78 0.00; P -1.63 2.75 0.00; P 2.48 2.06 0.00; P -1.68 -2.84 0.00; P -3.32 -0.04 0.00"}, "path": {"about": "Energies here are r²SCAN's with the quicker settings, over form A, which is the lowest with the final ones. These hops can be repeated without end, and each round advances the guest by 2.8 Å along [1 -1 0] on average.", "forms": {"A": {"energy, eV": 0.0, "form": "The guest is on a site of P, 0.13 Å from its centre. Empty site: P (3.1 Å from the guest)."}, "B": {"energy, eV": 1.5, "form": "The guest is on a site of P, 0.11 Å from its centre. Empty or shared sites: P (3.1 Å from the guest), P (3.1 Å from the guest). An atom of P (3.3 Å from the guest) lies off the sites, 2.29 Å from an atom of Mo."}, "C": {"energy, eV": 0.84, "form": "The guest is on a site of P, 0.22 Å from its centre. Empty or shared sites: P (3.4 Å from the guest), P (3.4 Å from the guest). An atom of P lies off the sites, 2.27 Å from the guest."}}, "hops": [{"from": "A", "to": "B", "in which": "an atom of P moves 1.68 Å", "top, eV": 1.72}, {"from": "B", "to": "A", "in which": "an atom of P moves 1.68 Å", "top, eV": 1.72}, {"from": "A", "to": "C", "in which": "an atom of P moves 1.73 Å", "top, eV": 1.18}, {"from": "C", "to": "A", "in which": "an atom of P moves 1.73 Å", "top, eV": 1.18}, {"from": "A", "to": "A", "in which": "the guest moves 2.98 Å", "top, eV": 1.25}]}, "run_times": ["r²SCAN relaxation of the perfect supercell, in our DFT code (128 atoms): 72 s on 16 vCPUs (AMD EPYC).", "r²SCAN single points at the full cutoff, on the fine mesh with a search for lower electronic states, and on the coarse mesh, in our DFT code (128 atoms): 1,116 s on 16 vCPUs (Intel Xeon).", "single points in PBEsol, RPBE, optB86b-vdW, in our DFT code, 2 runs (127 to 128 atoms): 131 to 181 s each on 8 vCPUs (AMD EPYC).", "relaxations of a reference crystal or molecule in each functional, in our DFT code, 8 runs (1 to 8 atoms): 5 to 62 s each on 8 vCPUs (AMD EPYC, Intel Xeon).", "a search for forms and paths with the learned potential PET-OMat-S 1.0, which only proposes structures (127 atoms): 1,249 s on 8 vCPUs (AMD EPYC).", "a stretch of the search for the lowest path, which is many r²SCAN relaxations and elastic bands, in our DFT code (127 atoms): 181 s on one H100.", "r²SCAN single points at the full cutoff, on the fine mesh with a search for lower electronic states, and on the coarse mesh, in our DFT code, 9 runs (127 to 128 atoms): 34 to 63 s each on one H100.", "single points in PBEsol, RPBE, optB86b-vdW, in our DFT code, 2 runs (127 to 128 atoms): 10 to 45 s each on one H100.", "a search for single sites' forms with the learned potential PET-OMat-S 1.0, which only proposes structures, 2 runs (127 to 128 atoms): 41 to 295 s each on 4 vCPUs (AMD EPYC, Intel Xeon).", "r²SCAN relaxations of one site, in our DFT code, 2 runs (127 to 128 atoms): 143 to 144 s each on 8 vCPUs (AMD EPYC, AMD EPYC 9755).", "r²SCAN single points at the full cutoff, on the fine mesh with a search for lower electronic states, and on the coarse mesh, in our DFT code (127 atoms): 394 s on 32 vCPUs (AMD EPYC)."]}